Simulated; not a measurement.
{"formula": "YInVCl6", "space_group": "P-31c", "property": "magnetic ground state among collinear orders", "method": {"name": "r²SCAN+U+rVV10 (U = 1 eV on V)", "program": "dft", "known_error": "On oxides and halides with a U in our tests, it told rightly whether a magnet has a net moment or is an antiferromagnet in 158 of 184, missed measured ordered moments by 0.3 μB on average, and gave an order to 10 of 11 that really have none. Its competing phases and elements may have used any of our builds. Put on one zero, their energies agreed within 0.13 meV per atom in nine of ten, but about one magnetic run in fifty ended in another state."}, "notes": ["The moments are spins alone, and a site's is that within a sphere whose radius is about 0.4 of its atom's shortest bond.", "In our tests on five chlorides and bromides, the gap in r²SCAN with a U was up to 1.5 eV too narrow."], "caution": "Some of these results are doubtful; see the notes after them.", "structure": {"cell": {"a": 6.641, "c": 13.663}, "sites": [["Y", "2c", "1/3", "2/3", 0.25], ["In", "2b", 0, 0, 0], ["V", "2d", "2/3", "1/3", 0.25], ["Cl", "12i", 0.0157, 0.3756, 0.6424]], "relaxed_in": "r²SCAN+U+rVV10 (U = 1 eV on V)", "starting_structure": "a calculated one from the Alexandria database"}, "values": {"magnetic_order": "antiferromagnetic", "kind_of_order_is_decided_in_this_method": false, "net_moment_μB_per_formula_unit": 0.0, "site_moments_μB": {"V": [2.5, -2.5]}, "list_of_orders": [{"order": "the ground state's order (spins opposed in none of the V–V pairs at 6.64 Å and all at 7.83 Å)", "energy_meV_per_magnetic_atom": -0.3}, {"order": "spins opposed in 2/3 of the V–V pairs at 6.64 Å and 1/3 at 7.83 Å", "energy_meV_per_magnetic_atom": -0.3}, {"order": "spins opposed in 2/3 of the V–V pairs at 6.64 Å and half at 7.83 Å", "energy_meV_per_magnetic_atom": -0.2}, {"order": "spins opposed in none of the V–V pairs at 6.64 Å and half at 7.83 Å", "energy_meV_per_magnetic_atom": -0.2}, {"order": "parallel spins", "energy_meV_per_magnetic_atom": 0}]}, "ground_state": {"method": "r²SCAN+U+rVV10", "program": "dft", "energy_above_hull_meV_per_atom": 40}, "notes_on_the_results": {"notes": ["By their coarse meshes of k-points, the list's energies can be several meV off.", "The lowest orders that were compared lie within 1 meV per magnetic atom of each other, so in this method the crystal would order only below about 10 K, if at all, unless other pairs of spins couple more strongly.", "The magnetic order is undecided, since the lowest states are too close to rank with confidence. One of them has a net moment of 3.0 μB per formula unit, and the values are for another. Spins are parallel out to 6.64 Å, and opposed in all of the V–V pairs at 7.83 Å and in all at 10.27 Å. The spins form alternating (001) layers, 6.8 Å apart. With its spins parallel, the net moment is 3.00 μB per formula unit, which counts the spin outside the spheres too.", "This is the lowest state found from seven collinear starts. The list's distances and energies, per V, are from rougher runs with fewer k-points, on the structure relaxed from parallel spins. With the full k-points, and relaxed only where that promised a gain, this state lies 0.3 meV per V below parallel spins. Relaxing this order promised next to no gain, so its structure is the one to which the parallel start relaxed. The gap depends on the order: in r²SCAN+U+rVV10 and on the same k-points, another state, with a net moment of 3.0 μB per formula unit, has a gap that is 0.17 eV narrower. The list leaves out further states, from −0.1 up."]}}